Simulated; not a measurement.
{"formula": "Nb2Ru2SbAs", "space_group": "Pm", "property": "electric field gradients and quadrupole couplings", "method": {"name": "r²SCAN", "program": "dft", "known_error": "In our tests on 74 crystals, 83 quadrupole couplings of various elements lay typically 10% from the measured ones, and within 25% four times in five, though small ones can be far off."}, "notes": ["The gradients are for atoms at rest. Vzz is the tensor's principal value of largest size. A coupling is the size of eQVzz/h, for the isotope's tabulated quadrupole moment Q (Stone, IAEA, INDC(NDS)-0833, 2021). A site's number counts its element's sites in the structure's order.", "Spin–orbit coupling is left out, which can move the gradients at and beside Sb. In our tests it moved some heavy elements' by next to nothing, and Bi's in Bi₂Se₃ by over half."], "caution": "Some of these results are doubtful; see the notes after them.", "values": {"sites": {"Nb1": {"Vzz_1e21_V_per_m2": -1.09, "asymmetry": 0.16, "isotope": "93Nb", "quadrupole_coupling_size_MHz": 8.45, "highest_NQR_line_MHz": 1.41}, "Nb2": {"Vzz_1e21_V_per_m2": -1.29, "asymmetry": 0.14, "isotope": "93Nb", "quadrupole_coupling_size_MHz": 9.98, "highest_NQR_line_MHz": 1.66}, "Nb3": {"Vzz_1e21_V_per_m2": 0.68, "asymmetry": 0.13, "isotope": "93Nb", "quadrupole_coupling_size_MHz": 5.26, "highest_NQR_line_MHz": 0.876}, "Nb4": {"Vzz_1e21_V_per_m2": -2.61, "asymmetry": 0.17, "isotope": "93Nb", "quadrupole_coupling_size_MHz": 20.2, "highest_NQR_line_MHz": 3.36}, "Nb5": {"Vzz_1e21_V_per_m2": 1.42, "asymmetry": 0.07, "isotope": "93Nb", "quadrupole_coupling_size_MHz": 11.0, "highest_NQR_line_MHz": 1.82}, "Nb6": {"Vzz_1e21_V_per_m2": 1.14, "asymmetry": 0.66, "isotope": "93Nb", "quadrupole_coupling_size_MHz": 8.83, "highest_NQR_line_MHz": 1.42}, "Nb7": {"Vzz_1e21_V_per_m2": 1.41, "asymmetry": 0.71, "isotope": "93Nb", "quadrupole_coupling_size_MHz": 10.9, "highest_NQR_line_MHz": 1.74}, "Nb8": {"Vzz_1e21_V_per_m2": 2.62, "asymmetry": 0.08, "isotope": "93Nb", "quadrupole_coupling_size_MHz": 20.3, "highest_NQR_line_MHz": 3.38}, "Ru1": {"Vzz_1e21_V_per_m2": -0.69, "asymmetry": 0.53, "isotope": "101Ru", "quadrupole_coupling_size_MHz": 7.69, "highest_NQR_line_MHz": 2.2}, "Ru2": {"Vzz_1e21_V_per_m2": 0.89, "asymmetry": 0.02, "isotope": "101Ru", "quadrupole_coupling_size_MHz": 9.89, "highest_NQR_line_MHz": 2.97}, "Ru3": {"Vzz_1e21_V_per_m2": 0.5, "asymmetry": 0.2, "isotope": "101Ru", "quadrupole_coupling_size_MHz": 5.58, "highest_NQR_line_MHz": 1.66}, "Ru4": {"Vzz_1e21_V_per_m2": 0.65, "asymmetry": 0.46, "isotope": "101Ru", "quadrupole_coupling_size_MHz": 7.21, "highest_NQR_line_MHz": 2.08}, "Ru5": {"Vzz_1e21_V_per_m2": 1.02, "asymmetry": 0.07, "isotope": "101Ru", "quadrupole_coupling_size_MHz": 11.4, "highest_NQR_line_MHz": 3.41}, "Ru6": {"Vzz_1e21_V_per_m2": 0.54, "asymmetry": 0.27, "isotope": "101Ru", "quadrupole_coupling_size_MHz": 5.96, "highest_NQR_line_MHz": 1.76}, "Ru7": {"Vzz_1e21_V_per_m2": -1.06, "asymmetry": 0.98, "isotope": "101Ru", "quadrupole_coupling_size_MHz": 11.8, "highest_NQR_line_MHz": 3.14}, "Ru8": {"Vzz_1e21_V_per_m2": -0.73, "asymmetry": 0.36, "isotope": "101Ru", "quadrupole_coupling_size_MHz": 8.17, "highest_NQR_line_MHz": 2.39}, "Sb1": {"Vzz_1e21_V_per_m2": -0.98, "asymmetry": 0.09, "isotope": "121Sb", "quadrupole_coupling_size_MHz": 12.8, "highest_NQR_line_MHz": 3.85}, "Sb2": {"Vzz_1e21_V_per_m2": 1.97, "asymmetry": 0.94, "isotope": "121Sb", "quadrupole_coupling_size_MHz": 25.9, "highest_NQR_line_MHz": 6.91}, "Sb3": {"Vzz_1e21_V_per_m2": 1.89, "asymmetry": 0.25, "isotope": "121Sb", "quadrupole_coupling_size_MHz": 24.8, "highest_NQR_line_MHz": 7.34}, "Sb4": {"Vzz_1e21_V_per_m2": 2.45, "asymmetry": 0.68, "isotope": "121Sb", "quadrupole_coupling_size_MHz": 32.2, "highest_NQR_line_MHz": 8.97}, "As1": {"Vzz_1e21_V_per_m2": -0.83, "asymmetry": 0.94, "Vzz_axis": "towards a neighbouring Ru", "isotope": "75As", "quadrupole_coupling_size_MHz": 6.21, "highest_NQR_line_MHz": 3.53}, "As2": {"Vzz_1e21_V_per_m2": -1.64, "asymmetry": 0.13, "Vzz_axis": "at 17° to its shortest bond (to Ru)", "isotope": "75As", "quadrupole_coupling_size_MHz": 12.3, "highest_NQR_line_MHz": 6.19}, "As3": {"Vzz_1e21_V_per_m2": 1.62, "asymmetry": 0.74, "Vzz_axis": "at 84° to its shortest bond (to Ru)", "isotope": "75As", "quadrupole_coupling_size_MHz": 12.2, "highest_NQR_line_MHz": 6.65}, "As4": {"Vzz_1e21_V_per_m2": 1.02, "asymmetry": 0.74, "Vzz_axis": "along b", "isotope": "75As", "quadrupole_coupling_size_MHz": 7.68, "highest_NQR_line_MHz": 4.17}}}, "structure": {"cell": {"a": 10.482, "b": 4.277, "c": 10.493, "beta": 109.49}, "sites": [["Nb", "1a", 0, 0, 0], ["Nb", "1a", 0.2433, 0, 0.7522], ["Nb", "1a", 0.4949, 0, 0.4888], ["Nb", "1a", 0.7491, 0, 0.2467], ["Nb", "1b", 0.1216, 0.5, 0.3649], ["Nb", "1b", 0.369, 0.5, 0.1232], ["Nb", "1b", 0.6265, 0.5, 0.8766], ["Nb", "1b", 0.87, 0.5, 0.6216], ["Ru", "1a", 0.2432, 0, 0.9994], ["Ru", "1a", 0.4974, 0, 0.7479], ["Ru", "1a", 0.741, 0, 0.4911], ["Ru", "1a", 0.9996, 0, 0.2431], ["Ru", "1b", 0.1196, 0.5, 0.6282], ["Ru", "1b", 0.3698, 0.5, 0.3642], ["Ru", "1b", 0.6282, 0.5, 0.1275], ["Ru", "1b", 0.8774, 0.5, 0.8774], ["Sb", "1a", 0.4969, 0, 0.9992], ["Sb", "1a", 0.7475, 0, 0.7467], ["Sb", "1a", 0.997, 0, 0.4957], ["Sb", "1b", 0.3703, 0.5, 0.6204], ["As", "1a", 0.2467, 0, 0.2459], ["As", "1b", 0.1215, 0.5, 0.8746], ["As", "1b", 0.6215, 0.5, 0.3699], ["As", "1b", 0.8737, 0.5, 0.1225]], "relaxed_in": "r²SCAN", "starting_structure": "a calculated one from the Open Quantum Materials Database"}, "ground_state": {"method": "r²SCAN", "program": "dft", "energy_above_hull_meV_per_atom": 18, "magnetic_order": "none"}, "notes_on_the_results": {"notes": ["By Löwdin's projections, As2's p orbital along the axis of Vzz holds 1.23 electrons, and the two across it 1.22 each on average; As3's p orbital along the axis of Vzz holds 1.21 electrons, and the two across it 1.23 each on average; As4's p orbital along the axis of Vzz holds 1.22 electrons, and the two across it 1.23 each on average. These counts move charge from anions to cations, so they compare only between sites with like neighbours, and to about 0.03 electron. In our tests an imbalance of under 0.2 electron followed the gradient poorly.", "Where the asymmetry is near 1, Vzz's sign and axis say little.", "The remaining notes are on the crystal's structure and ground state.", "In r²SCAN, a gap as narrow as this crystal's is often half the real one, or less."]}, "run_times": {"this_property": ["r²SCAN single point with electric field gradients (24 atoms, 84 k-points): 35 s on 16 vCPUs (AMD EPYC).", "r²SCAN single point (24 atoms, 84 k-points): 52 s on 16 vCPUs (AMD EPYC).", "Together these used 23 vCPU-minutes."]}}